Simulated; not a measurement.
{"formula": "Ba2Mg2B2TeO10", "space_group": "Cmce", "property": "Raman spectrum", "method": {"name": "harmonic modes at Γ, from force constants, Born charges and Raman tensors by perturbation theory in r²SCAN, with Placzek's formula for a powder's areas at 532 nm and 300 K, off resonance", "program": "The DFT code, with our own scripts for the modes, their symmetries and their areas", "known_error": "In our tests on 40 insulators, half of 110 measured Raman lines were met within 1.4%, and nine in ten within 7%; the line of largest area was the one that is measured strongest in 8 of 10 crystals (whose spectra we took from memory), and no efficiency was set against a measured one."}, "notes": ["Strongest means of largest area. Widths aren't calculated, and a narrow line may stand taller.", "Only a few kinds of bond are examined in naming a mode's motion, so it may also stretch others.", "The values leave out spin–orbit coupling.", "The remaining notes are on the crystal's structure and ground state.", "The gap in r²SCAN is typically 20 to 30% too narrow, by our tests."], "values": {"lines_allowed_by_symmetry": 48, "strongest_line_cm-1": 672, "strongest_line_percent_of_area": 55, "strongest_line_efficiency_1e-9_per_cm_per_sr": 170, "total_efficiency_1e-9_per_cm_per_sr": 300, "lines": [{"frequency_cm-1": 65, "symmetry": "B1g", "area_percent_of_strongest": 1, "kinetic_energy_and_motion": "O 85%"}, {"frequency_cm-1": 67, "symmetry": "B2g", "area_percent_of_strongest": 6, "kinetic_energy_and_motion": "O 88%"}, {"frequency_cm-1": 102, "symmetry": "B1g", "area_percent_of_strongest": 3, "kinetic_energy_and_motion": "Ba 87%"}, {"frequency_cm-1": 103, "symmetry": "B3g", "area_percent_of_strongest": 2, "kinetic_energy_and_motion": "Ba 96%"}, {"frequency_cm-1": 105, "symmetry": "Ag", "area_percent_of_strongest": 8, "kinetic_energy_and_motion": "Ba 96%"}, {"frequency_cm-1": 105, "symmetry": "B2g", "area_percent_of_strongest": "<1", "kinetic_energy_and_motion": "Ba 91%"}, {"frequency_cm-1": 114, "symmetry": "Ag", "area_percent_of_strongest": "<1", "kinetic_energy_and_motion": "Ba 75%, O 17%"}, {"frequency_cm-1": 115, "symmetry": "B1g", "area_percent_of_strongest": "<1", "kinetic_energy_and_motion": "O 65%, Mg 19%; shifts BO₃ groups"}, {"frequency_cm-1": 132, "symmetry": "B3g", "area_percent_of_strongest": "<1", "kinetic_energy_and_motion": "Ba 97%"}, {"frequency_cm-1": 147, "symmetry": "Ag", "area_percent_of_strongest": 2, "kinetic_energy_and_motion": "O 47%, Mg 22%, Ba 21%"}, {"frequency_cm-1": 201, "symmetry": "B1g", "area_percent_of_strongest": "<1", "kinetic_energy_and_motion": "Mg 89%"}, {"frequency_cm-1": 215, "symmetry": "B3g", "area_percent_of_strongest": "<1", "kinetic_energy_and_motion": "Mg 57%, O 35%"}, {"frequency_cm-1": 220, "symmetry": "B2g", "area_percent_of_strongest": 1, "kinetic_energy_and_motion": "O 96%"}, {"frequency_cm-1": 225, "symmetry": "B1g", "area_percent_of_strongest": "<1", "kinetic_energy_and_motion": "O 92%; turns BO₃ groups"}, {"frequency_cm-1": 234, "symmetry": "B1g", "area_percent_of_strongest": "<1", "kinetic_energy_and_motion": "O 90%"}, {"frequency_cm-1": 269, "symmetry": "B2g", "area_percent_of_strongest": "<1", "kinetic_energy_and_motion": "Mg 57%, O 37%"}, {"frequency_cm-1": 273, "symmetry": "B3g", "area_percent_of_strongest": "<1", "kinetic_energy_and_motion": "O 78%"}, {"frequency_cm-1": 283, "symmetry": "Ag", "area_percent_of_strongest": 1, "kinetic_energy_and_motion": "O 80%"}, {"frequency_cm-1": 304, "symmetry": "Ag", "area_percent_of_strongest": 6, "kinetic_energy_and_motion": "O 88%"}, {"frequency_cm-1": 312, "symmetry": "B3g", "area_percent_of_strongest": "<1", "kinetic_energy_and_motion": "O 77%"}, {"frequency_cm-1": 335, "symmetry": "B1g", "area_percent_of_strongest": "<1", "kinetic_energy_and_motion": "Mg 59%, O 34%"}, {"frequency_cm-1": 340, "symmetry": "B2g", "area_percent_of_strongest": 3, "kinetic_energy_and_motion": "O 94%; turns BO₃ groups"}, {"frequency_cm-1": 348, "symmetry": "B3g", "area_percent_of_strongest": "<1", "kinetic_energy_and_motion": "O 89%; turns BO₃ groups"}, {"frequency_cm-1": 348, "symmetry": "Ag", "area_percent_of_strongest": 5, "kinetic_energy_and_motion": "O 88%; turns BO₃ groups"}, {"frequency_cm-1": 352, "symmetry": "B2g", "area_percent_of_strongest": "<1", "kinetic_energy_and_motion": "O 55%, Mg 34%"}, {"frequency_cm-1": 377, "symmetry": "B1g", "area_percent_of_strongest": 6, "kinetic_energy_and_motion": "O 98%"}, {"frequency_cm-1": 388, "symmetry": "B3g", "area_percent_of_strongest": "<1", "kinetic_energy_and_motion": "Mg 70%, O 24%"}, {"frequency_cm-1": 402, "symmetry": "Ag", "area_percent_of_strongest": 3, "kinetic_energy_and_motion": "Mg 51%, O 43%"}, {"frequency_cm-1": 403, "symmetry": "B2g", "area_percent_of_strongest": 2, "kinetic_energy_and_motion": "O 99%"}, {"frequency_cm-1": 419, "symmetry": "B3g", "area_percent_of_strongest": 1, "kinetic_energy_and_motion": "O 53%, Mg 32%; shifts BO₃ groups"}, {"frequency_cm-1": 455, "symmetry": "Ag", "area_percent_of_strongest": 6, "kinetic_energy_and_motion": "O 99%"}, {"frequency_cm-1": 465, "symmetry": "B3g", "area_percent_of_strongest": 2, "kinetic_energy_and_motion": "O 94%"}, {"frequency_cm-1": 595, "symmetry": "B1g", "area_percent_of_strongest": "<1", "kinetic_energy_and_motion": "O 99%; stretches Te–O"}, {"frequency_cm-1": 603, "symmetry": "B2g", "area_percent_of_strongest": "<1", "kinetic_energy_and_motion": "O 100%; stretches Te–O"}, {"frequency_cm-1": 627, "symmetry": "B3g", "area_percent_of_strongest": "<1", "kinetic_energy_and_motion": "O 93%; bends BO₃ groups"}, {"frequency_cm-1": 634, "symmetry": "Ag", "area_percent_of_strongest": "<1", "kinetic_energy_and_motion": "O 92%; bends BO₃ groups"}, {"frequency_cm-1": 638, "symmetry": "Ag", "area_percent_of_strongest": 5, "kinetic_energy_and_motion": "O 94%; bends BO₃ groups"}, {"frequency_cm-1": 641, "symmetry": "B3g", "area_percent_of_strongest": "<1", "kinetic_energy_and_motion": "O 95%; bends BO₃ groups"}, {"frequency_cm-1": 672, "symmetry": "B3g", "area_percent_of_strongest": "<1", "kinetic_energy_and_motion": "O 97%; stretches Te–O"}, {"frequency_cm-1": 672, "symmetry": "Ag", "area_percent_of_strongest": 100, "kinetic_energy_and_motion": "O 95%; stretches Te–O"}, {"frequency_cm-1": 728, "symmetry": "B1g", "area_percent_of_strongest": "<1", "kinetic_energy_and_motion": "B 80%, O 20%; bends BO₃ groups"}, {"frequency_cm-1": 765, "symmetry": "B2g", "area_percent_of_strongest": "<1", "kinetic_energy_and_motion": "B 76%, O 23%; bends BO₃ groups"}, {"frequency_cm-1": 945, "symmetry": "B3g", "area_percent_of_strongest": "<1", "kinetic_energy_and_motion": "O 99%; stretches B–O symmetrically"}, {"frequency_cm-1": 959, "symmetry": "Ag", "area_percent_of_strongest": "<1", "kinetic_energy_and_motion": "O 98%; stretches B–O symmetrically"}, {"frequency_cm-1": 1229, "symmetry": "Ag", "area_percent_of_strongest": 7, "kinetic_energy_and_motion": "B 71%, O 29%; stretches B–O antisymmetrically"}, {"frequency_cm-1": 1275, "symmetry": "B3g", "area_percent_of_strongest": "<1", "kinetic_energy_and_motion": "B 70%, O 29%; stretches B–O antisymmetrically"}, {"frequency_cm-1": 1345, "symmetry": "B3g", "area_percent_of_strongest": "<1", "kinetic_energy_and_motion": "B 71%, O 29%; stretches B–O antisymmetrically"}, {"frequency_cm-1": 1350, "symmetry": "Ag", "area_percent_of_strongest": "<1", "kinetic_energy_and_motion": "B 75%, O 25%; stretches B–O antisymmetrically"}], "optical_modes_by_where_symmetry_allows_them": {"Raman": "14Ag + 10B1g + 9B2g + 15B3g", "infrared": "16B1u + 15B2u + 10B3u", "neither Raman nor infrared": "10Au"}, "mean_electronic_permittivity": 3.24}, "structure": {"cell": {"a": 6.184, "b": 10.406, "c": 12.959}, "sites": [["Ba", "8f", 0, 0.1628, 0.435], ["Mg", "8e", 0.25, 0.4138, 0.25], ["B", "8f", 0, 0.1611, 0.1976], ["Te", "4a", 0, 0, 0], ["O", "8f", 0, 0.0495, 0.2525], ["O", "8f", 0, 0.1582, 0.0891], ["O", "8f", 0, 0.2209, 0.7427], ["O", "16g", 0.2203, 0.079, 0.9185]], "relaxed_in": "r²SCAN", "starting_structure": "a calculated one from the Open Quantum Materials Database"}, "ground_state": {"method": "r²SCAN", "program": "dft", "energy_above_hull_meV_per_atom": 0, "magnetic_order": "none"}, "notes_on_the_results": {"notes": ["In the vibration at 672 cm⁻¹, with the largest move of an atom taken as 0.1 Å, the first-order changes of length include −0.01 to +0.02 Å for B–O (1.36 to 1.41 Å long, and changing most at 1.41), +0.07 to +0.10 Å for Te–O (1.91 to 2.01 Å long, and changing most at 1.91), −0.07 to −0.01 Å for Mg–O (2.09 to 2.19 Å long, and changing most at 2.19) and −0.02 to +0.04 Å for Ba–O (2.64 to 3.11 Å long, and changing most at 2.77).", "For the three strongest lines, the sites with at least 15% of the kinetic energy are: O4 (68%) and O2 (16%) in the Ag line at 672 cm⁻¹; Ba (96%) in the Ag line at 105 cm⁻¹; B (71%) in the Ag line at 1229 cm⁻¹. An element's sites are numbered in the structure's order.", "A separate calculation of its harmonic spectrum, by frozen waves, found no imaginary mode at its own wavevectors."]}, "run_times": {"this_property": ["r²SCAN DFPT Γ-point phonons, permittivity and Born charges with their ground state (34 atoms, 24 k-points, further k-points of its own for the field's response): 1.9 min on 16 vCPUs (AMD EPYC).", "r²SCAN DFPT Raman tensors and χ⁽²⁾ with their ground state (34 atoms, 18 k-points, 32-point k-mesh for the density and further k-points of its own for the field's response): 3.5 min on 16 vCPUs (Intel Xeon).", "Together these used 86 vCPU-minutes."]}}